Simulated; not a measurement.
{"formula": "Na2S2O5", "space_group": "P2_1/c", "property": "band gap", "method": {"name": "HSE06, without phonons or spin–orbit coupling, but for the values that name the coupling", "program": "dft", "known_error": "In our tests on crystals other than halides to which it gave 4 to 6 eV, HSE06 missed 14 measured band gaps by 0.4 eV on average, nearly always too narrow, and 28 edges of absorption by as much, either way."}, "notes": ["HSE06's band edges were sought on its k-mesh, at points where the ground state's bands lie at or near their edges, and where its own levels pointed to a narrower gap. So a place that symmetry doesn't fix is usually taken from those bands, and is only rough.", "Coordinates of k are in the reciprocal axes of the conventional cell."], "structure": {"cell": {"a": 9.131, "b": 5.44, "c": 22.741, "beta": 108.5}, "sites": [["Na", "4e", 0.0784, 0.2183, 0.0687], ["Na", "4e", 0.1566, 0.2317, 0.7331], ["Na", "4e", 0.3428, 0.8239, 0.0159], ["Na", "4e", 0.4163, 0.7363, 0.6855], ["S", "4e", 0.025, 0.7256, 0.1505], ["S", "4e", 0.1797, 0.1957, 0.4378], ["S", "4e", 0.3248, 0.738, 0.8111], ["S", "4e", 0.4664, 0.2228, 0.6022], ["O", "4e", 0.0206, 0.1358, 0.2968], ["O", "4e", 0.0651, 0.5118, 0.6551], ["O", "4e", 0.1328, 0.1079, 0.9749], ["O", "4e", 0.1483, 0.5698, 0.141], ["O", "4e", 0.1491, 0.553, 0.9592], ["O", "4e", 0.3484, 0.1166, 0.1143], ["O", "4e", 0.3578, 0.5213, 0.2857], ["O", "4e", 0.3646, 0.5313, 0.775], ["O", "4e", 0.4207, 0.5371, 0.0947], ["O", "4e", 0.4875, 0.6816, 0.4499]], "relaxed_in": "r²SCAN", "starting_structure": "a measured one from the Crystallography Open Database"}, "values": {"band_gap_eV": 4.89, "gap_type": "indirect, but nearly direct", "valence_top_at": "near k = (0.29, 0.26, −0.12)", "conduction_bottom_at": "Γ", "least_direct_gap_eV": 4.9, "least_direct_gap_at": "Γ", "band_gap_with_spin_orbit_eV": 4.89}, "ground_state": {"method": "r²SCAN", "program": "dft", "energy_above_hull_meV_per_atom": 97, "band_gap_eV": 3.91, "magnetic_order": "none"}, "notes_on_the_results": {"notes": ["Spin–orbit coupling doesn't change the gap in r²SCAN on this structure, and so is taken not to change HSE06's."]}, "run_times": {"this_property": ["HSE06 single point with band energies (72 atoms, 6 k-points, bands at 7 k-points): 85 s on 32 vCPUs (Intel Xeon).", "r²SCAN+SOC single point with band energies (72 atoms, 15 k-points, with a search for the band edges over many further k-points): 1.9 min on 16 vCPUs (Intel Xeon).", "Together these used 75 vCPU-minutes.", "Of these, the runs added for a study of the band edges with spin–orbit coupling (methods run: r²SCAN+SOC) used 30 vCPU-minutes.", "A calculation may also rest on runs that weren't added for it."]}}